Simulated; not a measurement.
{"formula": "La4InGe", "space_group": "C2/c", "property": "magnetic ground state among collinear orders", "method": {"name": "r²SCAN", "program": "dft", "known_error": "On metals with no moment on V to Ni or in an f shell in our tests, it told rightly whether a magnet has a net moment or is an antiferromagnet in 4 of 7, gave moments to 7 of 18 that have no magnetic order, and made weak magnets' moments several times too large. Its competing phases and elements may have used any of our builds. Put on one zero, their energies agreed within 0.13 meV per atom in nine of ten, but about one magnetic run in fifty ended in another state."}, "notes": ["The moments are spins alone, and a site's is that within a sphere whose radius is about 0.4 of its atom's shortest bond.", "A label such as La1 counts that element's sites, in the structure's order.", "r²SCAN can give a metal moments that are too large, or that the real one lacks, and can choose the wrong order."], "caution": "Some of these results are doubtful; see the notes after them.", "structure": {"cell": {"a": 9.128, "b": 13.91, "c": 6.552, "beta": 109.2}, "sites": [["La", "8f", 0.1094, 0.1826, 0.0605], ["La", "8f", 0.2069, 0.4193, 0.3829], ["In", "4e", 0, 0.6197, 0.25], ["Ge", "4e", 0, 0.9972, 0.25]], "relaxed_in": "r²SCAN", "starting_structure": "a calculated one from the Alexandria database"}, "values": {"magnetic_order": "antiferromagnetic", "kind_of_order_is_decided_in_this_method": false, "net_moment_μB_per_formula_unit": 0.0, "site_moments_μB": {"La1": [0.18, -0.18], "La2": [0.05, -0.05], "In": [0.03, -0.03]}, "list_of_orders": [{"order": "parallel spins (0.3 μB on only 1/4 of the La)", "energy_meV_per_magnetic_atom": -3.4}, {"order": "parallel spins", "energy_meV_per_magnetic_atom": 0}, {"order": "the ground state's order (spins opposed in all of the La1–La1 pairs at 3.55 Å and all at 4.99 Å)", "energy_meV_per_magnetic_atom": 1.1}, {"order": "spins opposed in all of the La1–La1 pairs at 4.99 Å (0.2 μB on only 1/4 of the La)", "energy_meV_per_magnetic_atom": 1.7}]}, "ground_state": {"method": "r²SCAN", "program": "dft", "energy_above_hull_meV_per_atom": 79}, "notes_on_the_results": {"notes": ["By their coarse meshes of k-points, the list's energies can be several meV off.", "The magnetic order is undecided, since the lowest states are too close to rank with confidence. One of them has a net moment of 1.2 μB per formula unit, and the values are for another. Spins are opposed in all of the La1–La1 pairs at 3.47 Å and in none at 3.66 Å. The spins form (100) layers 1.9 to 2.4 Å apart, two up and two down.", "This is the lowest state found from 53 collinear starts. The list's distances and energies, per magnetic atom, are from rougher runs with fewer k-points, on the structure relaxed from parallel spins. With the two compared states relaxed and with the full k-points, this state lies 6.0 meV per magnetic atom below the state that is the list's zero. The list leaves out further states, from +7.2 up. The atoms that count as magnetic here are half of the La."]}}